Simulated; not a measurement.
{"formula": "InBO2", "space_group": "P4_1", "property": "electric field gradients and quadrupole couplings", "method": {"name": "r²SCAN", "program": "dft", "known_error": "In our tests on 74 crystals, 83 quadrupole couplings of various elements lay typically 10% from the measured ones, and within 25% four times in five, though small ones can be far off."}, "notes": ["The gradients are for atoms at rest. Vzz is the tensor's principal value of largest size. A coupling is the size of eQVzz/h, for the isotope's tabulated quadrupole moment Q (Stone, IAEA, INDC(NDS)-0833, 2021). A site's number counts its element's sites in the structure's order.", "Spin–orbit coupling is left out, which can move the gradients at and beside In. In our tests it moved some heavy elements' by next to nothing, and Bi's in Bi₂Se₃ by over half.", "The remaining notes are on the crystal's structure and ground state.", "The gap of an oxide of Zn, Cd, In or tetravalent Sn in r²SCAN is often half the real one."], "caution": "Some of these results are doubtful; see the notes after them.", "structure": {"cell": {"a": 7.296, "c": 9.144}, "sites": [["In", "4a", -0.0103, 0.252, 0], ["In", "4a", 0.2304, 0.2884, 0.336], ["B", "4a", 0.1357, 0.4655, 0.7729], ["B", "4a", 0.394, 0.5399, 0.6053], ["O", "4a", 0.0436, 0.5437, 0.3105], ["O", "4a", 0.1957, 0.5049, 0.6336], ["O", "4a", 0.2628, 0.427, 0.8813], ["O", "4a", 0.4311, 0.4919, 0.4537]], "relaxed_in": "r²SCAN", "starting_structure": "a calculated one from the Alexandria database"}, "values": {"sites": {"In1": {"Vzz_1e21_V_per_m2": -16.8, "asymmetry": 0.5, "Vzz_axis": "towards a neighbouring O", "isotope": "115In", "quadrupole_coupling_size_MHz": 314, "highest_NQR_line_MHz": 51.2}, "In2": {"Vzz_1e21_V_per_m2": 15.3, "asymmetry": 0.82, "Vzz_axis": "at 87° to its shortest bond (to O)", "isotope": "115In", "quadrupole_coupling_size_MHz": 285, "highest_NQR_line_MHz": 44.8}, "B1": {"Vzz_1e21_V_per_m2": 2.53, "asymmetry": 0.35, "isotope": "11B", "quadrupole_coupling_size_MHz": 2.48, "highest_NQR_line_MHz": 1.26}, "B2": {"Vzz_1e21_V_per_m2": -0.35, "asymmetry": 0.45, "isotope": "11B", "quadrupole_coupling_size_MHz": 0.34, "highest_NQR_line_MHz": 0.176}, "O1": {"Vzz_1e21_V_per_m2": -5.54, "asymmetry": 0.42, "isotope": "17O", "quadrupole_coupling_size_MHz": 3.43, "highest_NQR_line_MHz": 0.997}, "O2": {"Vzz_1e21_V_per_m2": 7.17, "asymmetry": 0.23, "isotope": "17O", "quadrupole_coupling_size_MHz": 4.44, "highest_NQR_line_MHz": 1.32}, "O3": {"Vzz_1e21_V_per_m2": 7.35, "asymmetry": 0.13, "isotope": "17O", "quadrupole_coupling_size_MHz": 4.55, "highest_NQR_line_MHz": 1.36}, "O4": {"Vzz_1e21_V_per_m2": -8.64, "asymmetry": 0.88, "isotope": "17O", "quadrupole_coupling_size_MHz": 5.35, "highest_NQR_line_MHz": 1.44}}}, "ground_state": {"method": "r²SCAN", "program": "dft", "energy_above_hull_meV_per_atom": 76, "magnetic_order": "none"}, "notes_on_the_results": {"notes": ["By Löwdin's projections, In1's p orbital along the axis of Vzz holds 0.42 electrons, and the two across it 0.27 each on average; In2's p orbital along the axis of Vzz holds 0.17 electrons, and the two across it 0.33 each on average. These counts move charge from anions to cations, so they compare only between sites with like neighbours, and to about 0.03 electron. In our tests an imbalance of under 0.2 electron followed the gradient poorly.", "Where the asymmetry is near 1, Vzz's sign and axis say little.", "The remaining notes are on the crystal's structure and ground state.", "The crystal's relaxation moved far from the starting structure."]}, "run_times": {"this_property": ["r²SCAN single point with electric field gradients (32 atoms, 96 k-points): 18 s on 16 vCPUs (AMD EPYC).", "r²SCAN single point (32 atoms, 96 k-points): 26 s on 16 vCPUs (AMD EPYC).", "Together these used 12 vCPU-minutes."]}}